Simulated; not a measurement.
{"formula": "Zn5Ga", "space_group": "Cmmm", "property": "optical response and colour of a metal", "method": {"name": "r²SCAN", "program": "dft", "known_error": "In our tests on 21 metals, its reflectance near 633 nm missed the measured one by 4 percentage points in the median, but by 19 to 28 in copper, TiN and AuAl₂, and in an earlier test by 38 in VN."}, "notes": ["The spectrum is that of independent particles, without local fields or spin–orbit coupling. The free electrons' damping isn't calculated, but taken as 0.1 eV. The transitions between bands are smeared by 0.1 eV, and their lifetimes, which would smooth peaks and dips, are left out.", "A reflectance is a flat surface's at normal incidence, and the colour is that of its mirror reflection in daylight. They and ε are means over polarisations. The film is free-standing and has that mean ε, and the sunlight is AM1.5G. The sphere is far smaller than the wavelength, and a value for a range is a mean over photon energy. The dip is the lowest clear local minimum from 390 to 750 nm, and its place is only rough.", "The lowest plasmon is taken as the first energy at which ε₁ rises through zero with an ε₂ under 2, or under 5 if that zero is sharp. The strongest peak of energy loss can lie far higher. Over 8 eV ε₁ often grazes zero, so the plasmon can be many eV wide, and another zero could have counted. Its energy hasn't been tested against measurement."], "structure": {"cell": {"a": 3.892, "b": 11.722, "c": 3.9}, "sites": [["Zn", "2a", 0, 0, 0], ["Zn", "4i", 0, 0.3314, 0], ["Zn", "4j", 0, 0.1688, 0.5], ["Ga", "2c", 0.5, 0, 0.5]], "relaxed_in": "r²SCAN", "starting_structure": "a calculated one from the Alexandria database"}, "values": {"unscreened_plasma_energy_of_free_electrons_eV": 11.34, "least_unscreened_plasma_energy_over_polarisations_eV": 11.11, "polarisation_of_plasmon_and_onset": "none, as they are those of the mean ε", "lowest_plasmon_eV": 12.68, "interband_onset_eV": null, "reflectance_percent": {"450 nm": 81, "550 nm": 81, "633 nm": 93, "650 nm": 94}, "permittivity_at_633_nm": {"ε1": -32, "ε2": 7.5}, "dip_in_reflectance": {"wavelength_nm": 500, "reflectance_percent": 77}, "interband_ε2": {"0.5 eV": 132, "0.75 eV": 54, "1 eV": 20, "1.25 eV": 11, "1.5 eV": 6.9, "2 eV": 6.3, "3 eV": 9.4, "5 eV": 1.5}, "plasmonic_quality_−ε1/ε2_at_633_nm": 4.3, "colour_CIELAB": {"L*": 93, "a*": 6, "b*": 2, "C*": 6}, "sunlight_absorbed_by_an_opaque_piece_percent": 9, "daylight_through_a_10_nm_film_percent": 20, "width_of_hyperbolic_range_eV": 0.0, "absorption_of_a_small_sphere_in_water_um2_per_um3": {"400 to 700 nm": 6.0, "700 to 1350 nm": 0.36}, "mean_interband_ε2_from_800_to_2500_nm": 36}, "ground_state": {"method": "r²SCAN", "program": "dft", "energy_above_hull_meV_per_atom": 52, "magnetic_order": "none"}, "notes_on_the_results": {"notes": ["The free electrons' plasma energy is 11.34 eV (11.4 along a, 11.1 along b and 11.5 along c). With the transitions between bands, the lowest plasmon lies at 12.68 eV, where the mean ε₁ rises through zero and ε₂, with the free electrons' part, is 0.65.", "Up to 8 eV, the mean ε₂ of the transitions between bands has a local peak of 16 at 2.6 eV. It is already over 1 at 0.3 eV, the lowest energy that is looked at, so no onset is given. A clear window, in which it stays under 1 just above the plasmon, is looked for only where the plasmon lies under 5 eV.", "The absorption of a small sphere of it in water has no strong, clear peak between 0.5 and 5 eV, but rises to 51 μm² per μm³ by 5 eV. The sphere's plasmon needs ε₁ near −3.5 and a small ε₂."]}, "run_times": {"this_property": ["r²SCAN single point with independent-particle optics (6 atoms, 648 k-points, 324-point k-mesh for the optics, 68 bands, k·p interpolation between the k-points): 80 s on 4 vCPUs (Intel Xeon)."]}}